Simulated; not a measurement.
{"formula": "Sr2AgZn3", "space_group": "Cm", "property": "orbital make-up of the electronic states", "method": {"name": "r²SCAN, with Löwdin's projections of the states", "program": "our DFT code", "known_error": "In our tests on 61 crystals, our DFT code and VASP agreed within 0.05 eV on a centre and 1 point on a share nine times in ten, but another choice of orbitals often changes a share by 10 to 60% of itself, and typically moves a centre by 0.1 eV, or by 0.3 for an early metal's d and 0.7 for a metal's p."}, "notes": ["Our DFT code projects the states on free atoms' orbitals, made orthogonal by Löwdin's method, and our own script averages over energy, so counts and shares are approximate.", "A shell's centre is the mean energy of the middle 80% of its filled states, over all its element's atoms, and its marks are the means around their 10% and 90% points. Its count includes its share of the bonds, so a formally empty shell has one too.", "In our tests against measurement (in arXiv:1505.05245 and arXiv:2007.11150), r²SCAN put the d states of Zn and Cd 1.6 to 3.2 eV too high.", "Energies are from the Fermi level, and states are counted down to −12 eV, or −17 for Zn 3d. A shell may have gaps between its marks, so its centre is a mean and needn't be a level. Weight in a distant band can pull a mark far out, and the centre too.", "Densities of states are of both spins, and are converged to about 5%, except beside narrow peaks and in dips. Those at the Fermi level are averaged over about 0.1 eV, so beside a steep edge they take in its tail.", "The empty d shell of Sr is projected on for the shares, and not for the counts.", "The d shell of Sr is wide enough to take in part of the neighbours' states, so its weight at the Fermi level can be too high."], "caution": "Some of these results are doubtful; see the notes after them.", "structure": {"cell": {"a": 10.915, "b": 4.782, "c": 7.716, "beta": 134.72}, "sites": [["Sr", "2a", 0, 0, 0], ["Sr", "2a", 0.106, 0, 0.609], ["Ag", "2a", 0.3917, 0, 0.5787], ["Zn", "2a", 0.389, 0, 0.2057], ["Zn", "2a", 0.7104, 0, 0.3923], ["Zn", "2a", 0.725, 0, 0.0541]], "relaxed_in": "r²SCAN", "starting_structure": "a calculated one from the Open Quantum Materials Database"}, "values": {"filled_shells": {"Ag 4d": {"electrons_per_atom": 9.9, "centre_eV": -5.02, "lower_mark_eV": -5.5, "upper_mark_eV": -4.5}, "Zn 3d": {"electrons_per_atom": 10.0, "centre_eV": -7.31, "lower_mark_eV": -7.6, "upper_mark_eV": -7.0}}, "states_at_the_fermi_level_per_eV_per_atom": 0.62, "mean_states_per_eV_per_atom_in_ranges_from_the_fermi_level": {"−1.5 to 0 eV": 0.42, "−0.3 to 0 eV": 0.57, "0 to 0.3 eV": 0.54, "0 to 1.5 eV": 0.49}, "shares_at_the_fermi_level_percent": {"Sr 4d": 50, "Ag 4d": 1, "the rest": 49}, "states_at_the_fermi_level_per_eV_per_atom_of_its_element": {"Sr 4d": 0.92, "Ag 4d": 0.038, "Zn 3d": 0.006}}, "ground_state": {"method": "r²SCAN", "program": "our DFT code", "energy_above_hull_meV_per_atom": 12, "magnetic_order": "none"}, "notes_on_the_results": {"notes": ["Within 1.5 eV of the Fermi level the density of states, per eV and atom and averaged over about 0.1 eV, is highest (0.68) at +0.90 eV. It stays above half of that from −0.97 to +1.23 eV. Within 1.5 eV of the Fermi level it is lowest (0.23) at −1.45 eV.", "The rest of the states lies in shells that aren't named, such as most elements' outer s, or in no orbital, as between the atoms. At the Fermi level it is so large that the named shells are a poor description. Most metals' empty p shells aren't projected on, so their neighbours' counts and shares take in part of that weight."]}, "run_times": {"this_property": ["Our DFT code, r²SCAN single point with density of states, 2 runs (6 atoms, 9×9×9 k-mesh, 16×16×16 k-mesh for the density of states): 89 s to 1.8 min each on 16 vCPUs (AMD EPYC).", "Of these, the runs added for the analysis of the shells (methods run: r²SCAN) used 24 vCPU-minutes.", "Of these, the runs added for the analysis of the Fermi level (methods run: r²SCAN) used 29 vCPU-minutes.", "A calculation may also rest on runs that weren't added for it."]}}